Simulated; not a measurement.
{"formula": "Sr2VCl6", "space_group": "P2_1/c", "property": "Bader charges", "method": {"name": "r²SCAN+U+rVV10 (U = 1 eV on V), with Bader's analysis of the density", "program": "our DFT code", "known_error": "In our tests on over 100 crystals, our DFT code's and VASP's mean charges of an element differed by 0.01 e in the median, and by about 0.3 e at most, in perchlorates, where our DFT code's match a calculation with all the electrons."}, "notes": ["A Bader charge is not an oxidation state: in a salt it's usually smaller, and in an alloy it also counts how the atoms share the space.", "Our own script averages the atoms' charges, and gives any maximum of the density on a bond between two like atoms of a non-metal or metalloid to those atoms.", "The remaining notes are on the crystal's structure and ground state.", "In our tests on five chlorides and bromides, the gap in r²SCAN with a U was up to 1.5 eV too narrow.", "r²SCAN+U+rVV10 can choose the wrong magnetic order, or give one to a crystal that really has none."], "caution": "The crystal's structure or ground state is in some doubt; see the notes after the results.", "structure": {"cell": {"a": 6.415, "b": 7.493, "c": 11.127, "beta": 123.93}, "sites": [["Sr", "4e", 0.2844, 0.1082, 0.7454], ["V", "2a", 0, 0, 0], ["Cl", "4e", 0.144, 0.0273, 0.2558], ["Cl", "4e", 0.212, 0.7015, 0.0547], ["Cl", "4e", 0.378, 0.1675, 0.0543]], "relaxed_in": "r²SCAN+U+rVV10 (U = 1 eV on V)", "starting_structure": "a calculated one from the Alexandria database"}, "values": {"mean_charges_e": {"Sr": 1.64, "V": 1.43, "Cl": -0.79}, "mean_basin_volumes_Å3": {"Sr": 18.2, "V": 11.1, "Cl": 29.1}}, "ground_state": {"method": "r²SCAN+U+rVV10", "program": "our DFT code", "energy_above_hull_meV_per_atom": 0, "magnetic_order": "ferromagnetic", "kind_of_order_is_decided_in_this_method": false}, "notes_on_the_results": {"notes": ["The remaining notes are on the crystal's structure and ground state.", "The magnetic order is undecided, since the lowest states are too close to rank with confidence.", "The gap depends on the order: in r²SCAN+U+rVV10 and on the same k-points, another state, with opposed spins and no net moment, has a gap that is 0.12 eV wider."]}, "run_times": {"this_property": ["Our DFT code, r²SCAN+U+rVV10 single point with Bader charges (18 atoms, 96 k-points, spin-polarised): 71 s on 16 vCPUs (Intel Xeon)."]}}